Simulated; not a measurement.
{"formula": "MoIBr3", "space_group": "C2/m", "property": "band gap", "method": {"name": "HSE06, without phonons or spin–orbit coupling", "program": "dft", "known_error": "In our one test on a magnet of a 4d or 5d metal HSE06's gap was about 2 eV wider than the measured one, and in 44 magnetic insulators of 3d metals it missed by 0.7 eV on average."}, "notes": ["The least direct gap is taken within one spin.", "Spin–orbit coupling, which is left out, may narrow or close this gap.", "In our tests on 207 iodides, it took 0.2 eV off the gap in the median, and up to 0.5.", "HSE06's band edges were sought on its k-mesh, at points where the ground state's bands lie at or near their edges, and where its own levels pointed to a narrower gap. So a place that symmetry doesn't fix is usually taken from those bands, and is only rough.", "HSE06 with spin–orbit coupling isn't set up here for magnets.", "An atomic sphere holds only a third to three quarters of a 4d or 5d ion's spin.", "Coordinates of k are in the reciprocal axes of the conventional cell.", "The remaining notes are on the crystal's structure and ground state.", "r²SCAN+U+rVV10 can choose the wrong magnetic order, or give one to a crystal that really has none."], "caution": "The crystal's structure or ground state is in some doubt; see the notes after the results.", "values": {"band_gap_eV": 0.33, "gap_type": "indirect", "valence_top_at": "zone-boundary point k = (1, 0, 0)", "conduction_bottom_at": "Γ", "least_direct_gap_eV": 0.7, "least_direct_gap_at": "near k = (0, 0.49, 0)", "band_gap_with_spin_orbit_eV": null, "sizes_of_the_largest_moments_within_atomic_spheres_μB": {"Mo": 1.58}}, "structure": {"cell": {"a": 12.229, "b": 7.782, "c": 8.681, "beta": 133.07}, "sites": [["Mo", "4g", 0, 0.2439, 0], ["I", "4i", 0.2774, 0, 0.8056], ["Br", "4i", 0.2006, 0, 0.1724], ["Br", "8j", 0.0264, 0.2589, 0.3139]], "relaxed_in": "r²SCAN+U+rVV10 (U = 2.7 eV on Mo)", "starting_structure": "a calculated one, made by putting other elements into a structure from the Materials Project or the Crystallography Open Database and relaxing it with the learned potential PET-OMat"}, "ground_state": {"method": "r²SCAN+U+rVV10", "program": "dft", "energy_above_hull_meV_per_atom": 199, "band_gap_eV": 0.0, "band_gap_with_spin_orbit_eV": 0.0, "magnetic_order": "ferromagnetic"}, "notes_on_the_results": {"notes": ["Both edges belong to the majority spin.", "The remaining notes are on the crystal's structure and ground state.", "A U works against bonds between atoms of Mo or W, and favours moments in their place. In this crystal, atoms of Mo or W have moments, and their polyhedra share edges or faces. Not all such neighbours really bond. But if these do, their moments, their couplings and the gap may be false, and a form with shorter bonds may be more stable.", "The crystal comes out as a metal with its U, which suits insulators: a U favours moments, and an order of charges or orbitals that would open a gap can be missed."]}, "run_times": {"this_property": ["HSE06 single point with band energies, 5 runs (10 atoms, 45 k-points, spin-polarised): from 44 s (bands at 13 k-points) to 2.0 min (bands at 15 k-points) on 16 vCPUs, summing to 6.2 min.", "PBEsol+U single point, 6 runs (10 atoms, 2×2×2 k-mesh, spin-polarised): 6 to 7 s each on 4 vCPUs (AMD EPYC), summing to 40 s.", "PBEsol+U search for the lowest filling of the orbitals (10 atoms, 2×2×2 k-mesh, spin-polarised, light settings): 8 s on 4 vCPUs (AMD EPYC).", "Together these used 1.7 vCPU-hours."]}}